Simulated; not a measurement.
{"formula": "TlAgMnI4", "space_group": "I-4", "property": "effective masses", "method": {"name": "r²SCAN+U+rVV10 without spin–orbit coupling or phonons, as the bare bands' conductivity masses, averaged over each edge's carriers at 300 K", "program": "The DFT code and BoltzTraP2 26.3.1"}, "notes": ["A carrier's mass is the harmonic mean over directions.", "The distance to the next band is the least at one k-point, among the states within 0.1 eV of the edge.", "Spin–orbit coupling on its heavy atoms can change the masses markedly.", "The moments are held in their order, which a real crystal may have lost at 300 K. Another order, even of nearly the same energy, can halve or double a heavy mass.", "These masses can depend strongly on the U, and with the same U two codes differed by a quarter in one of our tests. Real carriers in such a crystal may hop as small polarons, which are left out.", "The remaining notes are on the crystal's structure and ground state.", "In our tests on five chlorides and bromides, the gap in r²SCAN with a U was up to 1.5 eV too narrow.", "With spin–orbit coupling a gap in r²SCAN+U+rVV10 is usually too narrow, so it needn't be nearer the real one than the gap without.", "r²SCAN+U+rVV10 can choose the wrong magnetic order, or give one to a crystal that really has none."], "caution": "Some of these results are doubtful; see the notes after them.", "values": {"electron_mass_mₑ": 1.2, "electron_masses_by_direction_mₑ": {"in the ab plane": 1.1, "along c": 1.2}, "electron_density_of_states_mass_mₑ": 0.94, "effective_density_of_conduction_states_at_300_K_per_cm3": 2.3e+19, "distance_to_the_next_conduction_band_of_its_spin_eV": 0.12, "hole_mass_mₑ": 4.5, "hole_masses_by_direction_mₑ": {"in the ab plane": 3.1, "along c": 29}, "hole_density_of_states_mass_mₑ": 5.1, "effective_density_of_valence_states_at_300_K_per_cm3": 2.9e+20, "distance_to_the_next_valence_band_of_its_spin_eV": 0.1}, "structure": {"cell": {"a": 7.822, "c": 8.742}, "sites": [["Tl", "2a", 0, 0, 0], ["Ag", "2b", 0, 0, 0.5], ["Mn", "2c", 0, 0.5, 0.25], ["I", "8g", 0.2064, 0.2269, 0.331]], "relaxed_in": "r²SCAN+U+rVV10 (U = 1.7 eV on Mn)", "starting_structure": "a calculated one from the Alexandria database"}, "ground_state": {"method": "r²SCAN+U+rVV10", "program": "dft", "energy_above_hull_meV_per_atom": 73, "magnetic_order": "antiferromagnetic"}, "notes_on_the_results": {"notes": ["The magnetic cell is twice as large as the crystal's primitive cell. That folds the bands, so the next band can be the same one, brought from another wavevector.", "The remaining notes are on the crystal's structure and ground state.", "The crystal's relaxation moved far from the starting structure.", "The spins lie 7.0 Å or more apart and hardly couple, so they would be paramagnetic at all but the lowest temperatures."], "on_the_method": {"known_error": "We have no test on magnets or on bands as narrow as its holes', whose masses depend strongly on the functional and the U, and whose real carriers often hop as small polarons."}}, "run_times": {"this_property": ["r²SCAN+U+rVV10 single point with band energies, 6 runs (14 atoms, 96 k-points, spin-polarised): from 16 s (bands at 20 k-points) to 6.4 min (bands at 320 k-points) on 16 vCPUs, summing to 18 min.", "BoltzTraP2, band interpolation and Boltzmann transport (14 atoms, 18 bands, 332 irreducible k-points): 5 s on 4 vCPUs (Intel Xeon).", "Together these used 4.7 vCPU-hours."]}}